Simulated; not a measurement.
{"material": "GaN with Sr on 25% of the cation sites and Ti on 25% of the cation sites, stress-free", "series": ["GaN with 12 X on cation sites and 12 Ti on cation sites, in a cell of 48 formula units, stress-free: the element X changes", "GaN with n Sr on cation sites and n Ti on cation sites, in a cell of 48 formula units, stress-free: the number n changes", "GaN with 12 Sr on cation sites and 12 X on cation sites, in a cell of 48 formula units, stress-free: the element X changes"], "method": "Plane-wave PAW DFT in our DFT code, with static nuclei, in a neutral periodic cell of 48 formula units, Ga24Sr12Ti12N48. Structures were searched with the learned potential PET-MAD, which also proposed the steps, and relaxed on r²SCAN+rVV10's forces at the k-point (¼, ¼, ¼). Values in r²SCAN, PBEsol and LDA are each relaxed again in that functional, on its own lattice, and HSE06's are single points on the r²SCAN+rVV10 structures. Energies, gaps and charges are taken on four k-points that include Γ, after a search for lower electronic states, which also tries spin in the main method, and in the others if the gap is narrow. A gap is between the last filled and the first empty level there, a defect's included. The smooth cutoff is centred at 570 eV, or 510 eV in HSE06. The cell's size and c/a are free, and it keeps its hexagonal or cubic shape. The cations are in one fixed quasi-random arrangement. Coordinations are Hoppe's effective ones, with their weighted bond lengths. The layered structure is the wurtzite's own cell, relaxed with each column's mean buckling held at zero, so it needn't be a minimum. Rock salt and zinc blende have a quasi-random arrangement of their own. Two cells' levels are lined up by the mean electrostatic potential at their N atoms. There is no vibrational, surface or interface energy.", "known_errors": ["The checks against measurements give mean differences, for r²SCAN+rVV10 unless another method is named. Our marks were set beforehand. A value's is in brackets, and changes between compositions or stresses have to be within 50% of their size, with 80% going the right way.", "The lattice constant a, against AlScN and GaScN films: 0.8% off on 13 values (mark 1%); the changes are 31% off; 9 of 9 go the right way. This met our marks.", "The ratio c/a, against AlScN, AlBN, GaScN and ZnMgO films: 0.9% off on 20 values (mark 1.5%); the changes are 33% off; 12 of 12 go the right way. This met our marks.", "The HSE06 gap, against AlScN, AlBN, AlYN and ZnMgO films: 12% off on 13 values (mark 10%); the changes are 39% off; 7 of 8 go the right way. This missed our marks.", "The dopant's share past which rock salt is lower than wurtzite, against where it first appears in films: 33% off on 4 values (mark 25%). This missed our marks. It's 49% against 35 to 40% in AlScN, 37% against 58% in ZnMgO, and 19% against 30% in AlCrN.", "Other dopants weren't checked, nor the effects of vacancies or strain.", "VASP's r²SCAN+rVV10 differs by 1% on 7 energies (of 339 meV per formula unit on average).", "In undoped crystals, on 33 energies (of 350 meV per formula unit on average), the differences from the RPA are 3% for r²SCAN+rVV10, 5% for r²SCAN, 9% for PBEsol, 6% for LDA and 4% for HSE06.", "A doped cell's stress-free phases are searched twice, the second time harder. So a lower form may remain.", "Another quasi-random arrangement of the dopants changed 36 energies between phases by 5% on average, and 27 meV per formula unit at most."], "doubts": ["Some of these results are doubtful; see the notes after them."], "energy_over_the_wurtzite_phase_meV_per_formula_unit": {"layered hexagonal (held flat)": {"r²SCAN+rVV10": 273.1, "r²SCAN": 275.9, "PBEsol": 247.0, "LDA": 250.4, "HSE06": 281.0, "methods_agree_on_the_sign": "yes"}, "zinc blende": {"r²SCAN+rVV10": 134.5, "r²SCAN": 132.3, "PBEsol": 124.9, "LDA": 129.2, "HSE06": 136.3, "methods_agree_on_the_sign": "yes"}}, "lowest_of_these": {"r²SCAN+rVV10": "wurtzite", "r²SCAN": "wurtzite", "PBEsol": "wurtzite", "LDA": "wurtzite", "HSE06": "wurtzite"}, "changes": {"from": "GaN, stress-free", "the layered hexagonal (held flat) phase's energy over the wurtzite phase's, in meV per formula unit": {"r²SCAN+rVV10": -217.1, "r²SCAN": -219.5, "PBEsol": -221.1, "LDA": -236.6, "HSE06": -208.7, "methods_agree_on_the_sign": "yes"}, "the zinc blende phase's energy over the wurtzite phase's, in meV per formula unit": {"r²SCAN+rVV10": 120.8, "r²SCAN": 118.3, "PBEsol": 113.3, "LDA": 118.4, "HSE06": 117.4, "methods_agree_on_the_sign": "yes"}, "the wurtzite phase's gap, in eV": {"r²SCAN+rVV10": -0.69, "r²SCAN": -0.67, "PBEsol": -0.51, "LDA": -0.74, "HSE06": -0.76, "methods_agree_on_the_sign": "yes"}, "the wurtzite phase's last filled and first empty levels, in eV": {"HSE06": [0.26, -0.5]}}, "phases": {"wurtzite": {"search": "PET-MAD relaxed 51 starts, of which 51 kept this phase, and r²SCAN+rVV10 refined 2.", "r²SCAN+rVV10": {"a_A": 3.412, "c_A": 5.347, "c_over_a": 1.567, "mean_u": 0.3885, "least_and_most_buckling_of_a_column_A": [0.1, 0.89], "volume_per_cation_site_A3": 26.95, "by_element": {"Ga": {"coordination": 3.8, "bond_A": 1.967, "bader_charge_e": 1.61}, "Sr": {"coordination": 4.3, "bond_A": 2.472, "bader_charge_e": 1.45}, "Ti": {"coordination": 3.6, "bond_A": 1.916, "bader_charge_e": 1.98}, "N": {"coordination": 3.0, "bond_A": 1.954, "bader_charge_e": -1.67}}}, "r²SCAN": {"a_A": 3.42, "c_A": 5.366}, "PBEsol": {"a_A": 3.409, "c_A": 5.343}, "LDA": {"a_A": 3.377, "c_A": 5.289}, "gap_eV": {"r²SCAN+rVV10": 1.68, "r²SCAN": 1.69, "PBEsol": 1.38, "LDA": 1.39, "HSE06": 2.5}}, "layered hexagonal (held flat)": {"r²SCAN+rVV10": {"a_A": 3.568, "c_A": 4.847, "c_over_a": 1.359, "mean_u": 0.5, "least_and_most_buckling_of_a_column_A": [0.0, 0.0], "volume_per_cation_site_A3": 26.71, "by_element": {"Ga": {"coordination": 3.5, "bond_A": 1.964, "bader_charge_e": 1.6}, "Sr": {"coordination": 4.7, "bond_A": 2.465, "bader_charge_e": 1.44}, "Ti": {"coordination": 3.9, "bond_A": 1.959, "bader_charge_e": 2.01}, "N": {"coordination": 3.0, "bond_A": 1.97, "bader_charge_e": -1.66}}}, "r²SCAN": {"a_A": 3.571, "c_A": 4.93}, "PBEsol": {"a_A": 3.574, "c_A": 4.798}, "LDA": {"a_A": 3.546, "c_A": 4.719}, "gap_eV": {"r²SCAN+rVV10": 1.16, "r²SCAN": 1.24, "PBEsol": 0.92, "LDA": 0.87, "HSE06": 1.92}, "last_filled_and_first_empty_levels'_shifts_from_the_wurtzite_phase_eV": {"HSE06": [0.11, -0.47]}}, "rock salt": {"search": "PET-MAD relaxed 27 starts, of which 0 kept this phase, and r²SCAN+rVV10 refined 2.", "not_found": "In r²SCAN+rVV10 it distorted past our own limit of 0.40 Å rms. It ended 0.55 Å rms from that lattice's sites. That end lies at +242.9 meV per formula unit from the wurtzite phase."}, "zinc blende": {"search": "PET-MAD relaxed 51 starts, of which 51 kept this phase, and r²SCAN+rVV10 refined 2.", "r²SCAN+rVV10": {"a_A": 4.774, "volume_per_cation_site_A3": 27.2, "by_element": {"Ga": {"coordination": 3.8, "bond_A": 1.966, "bader_charge_e": 1.58}, "Ti": {"coordination": 3.8, "bond_A": 1.929, "bader_charge_e": 1.99}, "Sr": {"coordination": 4.0, "bond_A": 2.429, "bader_charge_e": 1.44}, "N": {"coordination": 3.0, "bond_A": 1.959, "bader_charge_e": -1.65}}}, "r²SCAN": {"a_A": 4.789}, "PBEsol": {"a_A": 4.771}, "LDA": {"a_A": 4.724}, "gap_eV": {"r²SCAN+rVV10": 1.01, "r²SCAN": 1.04, "PBEsol": 0.76, "LDA": 0.77, "HSE06": 1.73}, "last_filled_and_first_empty_levels'_shifts_from_the_wurtzite_phase_eV": {"HSE06": [0.32, -0.45]}}}, "r²SCAN+rVV10_structure_of_the_wurtzite_phase": {"cell_A": [[10.235, 0.0, 0.0], [0.0, 11.818, 0.0], [0.0, 0.0, 10.694]], "fractional_positions": {"Ga": "0.9942 0.0023 0.9918; 0.1702 0.2426 0.9974; 0.9904 0.0117 0.4999; 0.1562 0.2595 0.5077; 0.9853 0.1795 0.7476; 0.1474 0.4117 0.7435; 0.9817 0.6543 0.2580; 0.9925 0.4981 0.5071; 0.9980 0.6491 0.7400; 0.3367 0.1668 0.2599; 0.5091 0.4196 0.2646; 0.4978 0.2593 0.4954; 0.5082 0.9232 0.2695; 0.5276 0.9082 0.7514; 0.8234 0.2629 0.9835; 0.6753 0.0051 0.5034; 0.8400 0.2506 0.5057; 0.6704 0.1710 0.7383; 0.8329 0.4178 0.7417; 0.6728 0.4990 0.0066; 0.8120 0.9134 0.2667; 0.6768 0.4977 0.5010; 0.8391 0.7482 0.5049; 0.6870 0.6619 0.7434", "Sr": "0.9781 0.1645 0.2270; 0.1696 0.4105 0.2452; 0.1372 0.9206 0.2403; 0.1270 0.8982 0.7523; 0.3503 0.9891 0.9946; 0.3356 0.9970 0.4968; 0.3295 0.1552 0.7369; 0.5189 0.4077 0.7565; 0.3251 0.4976 0.9868; 0.3458 0.7000 0.7522; 0.7046 0.0124 0.0031; 0.8455 0.7600 0.9867", "Ti": "0.9895 0.4939 0.9880; 0.1648 0.7377 0.0243; 0.1500 0.7393 0.4894; 0.5119 0.2586 0.0171; 0.5194 0.7428 0.0155; 0.3424 0.6674 0.2567; 0.3232 0.5005 0.5146; 0.5227 0.7492 0.4968; 0.6588 0.1714 0.2634; 0.8192 0.4199 0.2463; 0.6703 0.6667 0.2622; 0.8357 0.9264 0.7185", "N": "0.9230 0.9810 0.1519; 0.1887 0.2192 0.1712; 0.0000 0.1742 0.4506; 0.1623 0.4312 0.4680; 0.9661 0.0319 0.6727; 0.1331 0.2615 0.6868; 0.9947 0.1678 0.9402; 0.1222 0.3974 0.9406; 0.9597 0.5045 0.1722; 0.1582 0.7057 0.2074; 0.9837 0.6541 0.4389; 0.1241 0.8949 0.4716; 0.9906 0.4934 0.6898; 0.1380 0.7142 0.6533; 0.0397 0.6424 0.9257; 0.1352 0.8891 0.9953; 0.3555 0.0040 0.2383; 0.5031 0.2546 0.2145; 0.3245 0.2058 0.4408; 0.5082 0.4252 0.4522; 0.3515 0.9444 0.7352; 0.5234 0.2303 0.6617; 0.3526 0.2122 0.9515; 0.5268 0.4085 0.9897; 0.3701 0.5214 0.2225; 0.5154 0.7538 0.2110; 0.3421 0.6714 0.4499; 0.5414 0.8991 0.4477; 0.3091 0.4903 0.6872; 0.5562 0.7564 0.6660; 0.3400 0.7066 0.9909; 0.5494 0.8727 0.9345; 0.6589 0.0134 0.2300; 0.7868 0.2745 0.1728; 0.6801 0.1683 0.4407; 0.8368 0.4124 0.4318; 0.6703 0.0069 0.6901; 0.8272 0.2598 0.6892; 0.6625 0.1986 0.9207; 0.8274 0.4233 0.9299; 0.6683 0.5085 0.2012; 0.8216 0.7447 0.2212; 0.6789 0.6618 0.4415; 0.8327 0.9163 0.4509; 0.7012 0.5140 0.6744; 0.8482 0.7477 0.6930; 0.6433 0.6432 0.9274; 0.8758 0.9326 0.8789"}}, "notes_on_the_results": {"doubts": ["The single point of the wurtzite phase gave no value in VASP.", "The single point of the layered phase gave no value in VASP.", "The single point of the zinc blende phase gave no value in VASP."]}, "run_times": ["one phase's search with PET-MAD, and its r²SCAN+rVV10 relaxations in our DFT code, 6 runs (96 atoms): 147 to 674 s each on 8 vCPUs (AMD EPYC, AMD EPYC 9755, Intel Xeon).", "one route's r²SCAN+rVV10 relaxations and elastic bands in our DFT code, with starts and steps from PET-MAD (96 atoms): 555 s on 8 vCPUs (AMD EPYC 9755).", "r²SCAN+rVV10 single points in our DFT code, with a search for lower electronic states and Bader charges (96 atoms): 962 s on 8 vCPUs (AMD EPYC 9755).", "the phases, bands and saddle relaxed again in r²SCAN, in our DFT code, with steps from PET-MAD (96 atoms): 325 s on 8 vCPUs (Intel Xeon 6975P-C).", "r²SCAN single points in our DFT code, with a search for lower electronic states (96 atoms): 290 s on 8 vCPUs (AMD EPYC 9755).", "the phases, bands and saddle relaxed again in PBEsol, in our DFT code, with steps from PET-MAD (96 atoms): 192 s on 8 vCPUs (AMD EPYC 9755).", "PBEsol single points in our DFT code, with a search for lower electronic states (96 atoms): 70 s on 8 vCPUs (AMD EPYC 9755).", "the phases, bands and saddle relaxed again in LDA, in our DFT code, with steps from PET-MAD (96 atoms): 158 s on 8 vCPUs (AMD EPYC 9755).", "LDA single points in our DFT code, with a search for lower electronic states (96 atoms): 78 s on 8 vCPUs (AMD EPYC 9755).", "HSE06 single points in our DFT code, with a search for lower electronic states (96 atoms): 77 s on one H100."]}